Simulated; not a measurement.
{"formula": "PbCu6O2(SeO3)2Cl5", "space_group": "C2/m", "property": "a calculation that gave no result", "of": {"calculation": "magnetocrystalline anisotropy", "settings": {"functional": "r2SCAN", "self-consistent": false}}, "method": {"name": "magnetocrystalline anisotropy, for the crystal as relaxed in r²SCAN+U+rVV10 (U = 3 eV on Cu)", "program": "dft"}, "notes": ["The remaining notes are on the crystal's structure and ground state.", "In our tests on ten oxides and oxychlorides of divalent Cu, the gap in r²SCAN with a U missed measured ones by 0.4 eV on average, and was from 1.0 too narrow to 0.4 too wide.", "r²SCAN+U+rVV10 can choose the wrong magnetic order, or give one to a crystal that really has none.", "Where Cu is beyond divalent, the gap and the moments can be false: r²SCAN with a U gave both to LaCuO₃, whose films are paramagnetic metals (Wang et al., arXiv:2504.07369, 2025)."], "structure": {"cell": {"a": 18.312, "b": 6.056, "c": 15.375, "beta": 119.27}, "sites": [["Pb", "4i", 0.207, 0, 0.3611], ["Cu", "2a", 0, 0, 0], ["Cu", "2d", 0, 0.5, 0.5], ["Cu", "4i", 0.0683, 0, 0.4655], ["Cu", "4i", 0.3482, 0, 0.1636], ["Cu", "4i", 0.4389, 0, 0.0444], ["Cu", "8j", 0.0134, 0.2458, 0.2565], ["Se", "4i", 0.1305, 0, 0.7091], ["Se", "4i", 0.3556, 0, 0.7996], ["Cl", "4i", 0.0632, 0, 0.917], ["Cl", "4i", 0.2124, 0, 0.5598], ["Cl", "4i", 0.2339, 0, 0.1806], ["Cl", "4i", 0.3001, 0, 0.9912], ["Cl", "4i", 0.4138, 0, 0.5543], ["O", "4i", 0.0546, 0, 0.5841], ["O", "4i", 0.0692, 0, 0.3425], ["O", "4i", 0.4395, 0, 0.918], ["O", "4i", 0.4588, 0, 0.1772], ["O", "8j", 0.0951, 0.2199, 0.7454], ["O", "8j", 0.1179, 0.2836, 0.2503]], "relaxed_in": "r²SCAN+U+rVV10 (U = 3 eV on Cu)", "starting_structure": "a measured one from the Crystallography Open Database"}, "ground_state": {"method": "r²SCAN+U+rVV10", "program": "dft", "energy_above_hull_meV_per_atom": 13, "magnetic_order": "antiferromagnetic"}, "notes_on_the_results": {"notes": ["The anisotropy is not settled, since the spins' response to spin–orbit coupling comes out unstable. An unstable response may be the method's fault, or the calculated collinear order may be no minimum."]}, "run_times": {"this_calculation": ["r²SCAN single point with force-theorem magnetic anisotropy, stopped by an error, 3 runs (44 atoms, 24 k-points, spin-polarised): 12 to 13 min each on 16 vCPUs (AMD EPYC), summing to 36 min."]}}